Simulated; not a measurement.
{"formula": "Ru3Al2Si3", "space_group": "P-1", "property": "band gap", "method": {"name": "HSE06, without phonons or spin–orbit coupling, but for the values that name the coupling", "program": "dft"}, "notes": ["The change that spin–orbit coupling makes to the gap is from HSE06 made self-consistent with it.", "Coordinates of k are in the reciprocal axes of the conventional cell."], "values": {"band_gap_eV": 0.6, "gap_type": "direct", "valence_top_at": "zone-boundary point k = (0, 0.5, 0)", "conduction_bottom_at": "zone-boundary point k = (0, 0.5, 0)", "least_direct_gap_eV": 0.6, "band_gap_with_spin_orbit_eV": 0.6, "least_direct_gap_with_spin_orbit_eV": 0.6}, "structure": {"cell": {"a": 4.756, "b": 6.635, "c": 7.817, "alpha": 102.7, "beta": 106.35, "gamma": 100.59}, "sites": [["Ru", "2i", 0.0399, 0.2886, 0.4217], ["Ru", "2i", 0.1372, 0.32, 0.0571], ["Ru", "2i", 0.3683, 0.0269, 0.2343], ["Al", "2i", 0.048, 0.643, 0.2681], ["Al", "2i", 0.4219, 0.6749, 0.0592], ["Si", "2i", 0.1891, 0.9771, 0.8884], ["Si", "2i", 0.2657, 0.0253, 0.5227], ["Si", "2i", 0.4589, 0.5848, 0.6484]], "relaxed_in": "r²SCAN", "starting_structure": "a guess, made by putting other elements into another crystal's structure, and relaxing or resizing it with learned potentials"}, "ground_state": {"method": "r²SCAN", "program": "dft", "energy_above_hull_meV_per_atom": 0, "band_gap_eV": 0.19, "magnetic_order": "none"}, "notes_on_the_results": {"on_the_method": {"known_error": "In our tests on 13 compounds of Ru, Rh or Os without moments, to which it gave under 2.3 eV, HSE06's gap was always wider than the measured one, by 0.35 eV on average."}}, "run_times": {"this_property": ["HSE06 single point with band energies, 4 runs (16 atoms): from 23 s (24 k-points, bands at 7 k-points) to 50 s (72 k-points, bands at 9 k-points) on 16 vCPUs (AMD EPYC), summing to 2.5 min.", "r²SCAN+SOC single point with band energies (16 atoms, 60 k-points, with a search for the band edges over many further k-points): 19 s on 16 vCPUs (AMD EPYC).", "HSE06+SOC single point with band energies, 2 runs (16 atoms, 24 k-points): 2.8 min (bands at 1 k-point) and 3.4 min (bands at 7 k-points) on 16 vCPUs (AMD EPYC).", "Together these used 2.4 vCPU-hours."]}}